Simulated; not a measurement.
{"formula": "CsSrMnS4", "space_group": "P2_1/m", "property": "band gap", "method": {"name": "HSE06, without phonons or spin–orbit coupling", "program": "dft", "known_error": "In our tests on 44 magnetic insulators of 3d metals, HSE06 missed the measured gap, mostly an edge of absorption, by 0.7 eV on average, and was usually too wide."}, "notes": ["Coordinates of k are in the reciprocal axes of the conventional cell.", "The remaining notes are on the crystal's structure and ground state.", "r²SCAN+rVV10 can choose the wrong magnetic order, or give one to a crystal that really has none."], "caution": "The crystal's structure or ground state is in some doubt; see the notes after the results.", "structure": {"cell": {"a": 6.279, "b": 6.713, "c": 9.732, "beta": 111.11}, "sites": [["Cs", "2e", 0.1719, 0.25, 0.4119], ["Sr", "2e", 0.2826, 0.25, 0.9719], ["Mn", "2e", 0.6689, 0.25, 0.8033], ["S", "2e", 0.8465, 0.25, 0.0342], ["S", "2e", 0.8864, 0.25, 0.6848], ["S", "4f", 0.4558, -0.0004, 0.7576]], "relaxed_in": "r²SCAN+rVV10", "starting_structure": "a calculated one from the Alexandria database"}, "values": {"band_gap_eV": 1.21, "gap_type": "direct", "valence_top_at": "zone-boundary point k = (0.5, 0, −0.5)", "conduction_bottom_at": "zone-boundary point k = (0.5, 0, −0.5)", "least_direct_gap_eV": 1.21}, "ground_state": {"method": "r²SCAN+rVV10", "program": "dft", "energy_above_hull_meV_per_atom": 91, "band_gap_eV": 0.65, "magnetic_order": "ferromagnetic", "kind_of_order_is_decided_in_this_method": false}, "notes_on_the_results": {"notes": ["Both edges belong to the majority spin.", "The remaining notes are on the crystal's structure and ground state.", "The magnetic order is undecided, since the lowest states are too close to rank with confidence."]}, "run_times": {"this_property": ["HSE06 single point with band energies (14 atoms, 24 k-points, bands at 6 k-points, spin-polarised): 44 s on 16 vCPUs (Intel Xeon)."]}}